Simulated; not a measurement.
{"formula": "HfZrCo2Sb2", "space_group": "Pm", "property": "orbital make-up of the electronic states", "method": {"name": "r²SCAN, with Löwdin's projections of the states", "program": "our DFT code", "known_error": "In our tests on 61 crystals, our DFT code and VASP agreed within 0.05 eV on a centre and 1 point on a share nine times in ten, but another choice of orbitals often changes a share by 10 to 60% of itself, and typically moves a centre by 0.1 eV, or by 0.3 for an early metal's d and 0.7 for a metal's p."}, "notes": ["Our DFT code projects the states on free atoms' orbitals, made orthogonal by Löwdin's method, and our own script averages over energy, so counts and shares are approximate.", "A shell's centre is the mean energy of the middle 80% of its filled states, over all its element's atoms, and its marks are the means around their 10% and 90% points. Its count includes its share of the bonds, so a formally empty shell has one too.", "Energies are from the valence-band top, and states are counted down to −12 eV, or −17 for Hf 5d, Zr 4d, Sb 5s and Sb 5p. A shell may have gaps between its marks, so its centre is a mean and needn't be a level. Weight in a distant band can pull a mark far out, and the centre too.", "The shares of the highest filled and the lowest empty state are means over any states that are degenerate with them. Those within 0.3 eV can differ, since a flatter band nearby can outweigh that state.", "The rest of the states lies in shells that aren't named, such as most elements' outer s, or in no orbital, as between the atoms. Most metals' empty p shells aren't projected on, so their neighbours' counts and shares take in part of that weight.", "These states are calculated without spin–orbit coupling, which would split Hf 5d and Sb 5p.", "The remaining notes are on the crystal's structure and ground state.", "The gap in r²SCAN is typically 20 to 30% too narrow, by our tests."], "values": {"filled_shells": {"Hf 5d": {"electrons_per_atom": 3.1, "centre_eV": -2.06, "lower_mark_eV": -6.5, "upper_mark_eV": -0.3}, "Zr 4d": {"electrons_per_atom": 3.2, "centre_eV": -1.9, "lower_mark_eV": -5.7, "upper_mark_eV": -0.3}, "Co 3d": {"electrons_per_atom": 8.1, "centre_eV": -1.14, "lower_mark_eV": -2.7, "upper_mark_eV": -0.4}, "Sb 5s": {"electrons_per_atom": 1.5, "centre_eV": -9.9, "lower_mark_eV": -10.6, "upper_mark_eV": -7.5}, "Sb 5p": {"electrons_per_atom": 3.6, "centre_eV": -3.38, "lower_mark_eV": -5.1, "upper_mark_eV": -0.9}}, "shares_within_0.3_eV_of_the_valence_band_top_percent": {"Co 3d": 51, "Hf 5d": 17, "Zr 4d": 16, "Sb 5p": 10, "the rest": 6}, "shares_within_0.3_eV_of_the_conduction_band_bottom_percent": {"Co 3d": 52, "Zr 4d": 19, "Hf 5d": 14, "Sb 5p": 11, "the rest": 3}, "shares_of_the_highest_filled_state_percent": {"Co 3d": 69, "Sb 5p": 9, "Zr 4d": 9, "Hf 5d": 7, "the rest": 7}, "shares_of_the_lowest_empty_state_percent": {"Co 3d": 60, "Zr 4d": 16, "Hf 5d": 13, "Sb 5p": 9, "the rest": 2}}, "structure": {"cell": {"a": 8.552, "b": 4.275, "c": 12.828, "beta": 109.47}, "sites": [["Hf", "1a", 0, 0, 0], ["Hf", "1a", 0.25, 0, 0.4999], ["Hf", "1a", 0.5, 0, 0.9996], ["Hf", "1b", 0.125, 0.5, 0.7499], ["Zr", "1a", 0.7501, 0, 0.5], ["Zr", "1b", 0.3749, 0.5, 0.2497], ["Zr", "1b", 0.6252, 0.5, 0.75], ["Zr", "1b", 0.8751, 0.5, 0.2501], ["Co", "1a", 0.1876, 0, 0.8749], ["Co", "1a", 0.4367, 0, 0.3751], ["Co", "1a", 0.6878, 0, 0.8756], ["Co", "1a", 0.9387, 0, 0.3754], ["Co", "1b", 0.0622, 0.5, 0.124], ["Co", "1b", 0.3116, 0.5, 0.6249], ["Co", "1b", 0.5618, 0.5, 0.1238], ["Co", "1b", 0.8138, 0.5, 0.6256], ["Sb", "1a", 0.1249, 0, 0.2497], ["Sb", "1a", 0.3737, 0, 0.7499], ["Sb", "1a", 0.6246, 0, 0.2491], ["Sb", "1a", 0.8769, 0, 0.7509], ["Sb", "1b", 0.0017, 0.5, 0.5007], ["Sb", "1b", 0.2496, 0.5, 0.999], ["Sb", "1b", 0.4987, 0.5, 0.5001], ["Sb", "1b", 0.75, 0.5, 0.9999]], "relaxed_in": "r²SCAN", "starting_structure": "a calculated one from the Open Quantum Materials Database"}, "ground_state": {"method": "r²SCAN", "program": "our DFT code", "energy_above_hull_meV_per_atom": 0, "magnetic_order": "none"}, "run_times": {"this_property": ["Our DFT code, r²SCAN single point with density of states (24 atoms, 54 k-points, 455-point k-mesh for the density of states): 4.9 min on 16 vCPUs (AMD EPYC)."]}}